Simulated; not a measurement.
{"formula": "Li2ZrGeO", "space_group": "P4/mmm", "property": "band gap", "method": {"name": "HSE06, without phonons or spin–orbit coupling", "program": "dft", "known_error": "In our tests HSE06 closed several narrow gaps, of up to 0.3 eV, and an optical one of 0.75 eV. A zero can also be false where the real crystal has a lower symmetry."}, "notes": ["The calculation keeps the crystal's symmetry, so it could miss a gap that needs orbitals or charges to order, or atoms to pair."], "values": {"band_gap_eV": 0.0}, "structure": {"cell": {"a": 3.929, "c": 4.364}, "sites": [["Li", "2e", 0, 0.5, 0.5], ["Zr", "1a", 0, 0, 0], ["Ge", "1c", 0.5, 0.5, 0], ["O", "1b", 0, 0, 0.5]], "relaxed_in": "r²SCAN", "starting_structure": "a calculated one from the Alexandria database"}, "ground_state": {"method": "r²SCAN", "program": "dft", "energy_above_hull_meV_per_atom": 0, "band_gap_eV": 0.0, "magnetic_order": "none"}, "run_times": {"this_property": ["HSE06 single point with band energies (5 atoms, 216 k-points, bands at 5 k-points): 7 s on 16 vCPUs (Intel Xeon)."]}}